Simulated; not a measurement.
{"formula": "Ca3Pd6Sn5", "space_group": "Pmmn", "property": "electric field gradients and quadrupole couplings", "method": {"name": "r²SCAN", "program": "our DFT code", "known_error": "In our tests on 74 crystals, 83 quadrupole couplings of various elements lay typically 10% from the measured ones, and within 25% four times in five, though small ones can be far off."}, "notes": ["The gradients are for atoms at rest. Vzz is the tensor's principal value of largest size. A coupling is the size of eQVzz/h, for the isotope's tabulated quadrupole moment Q (Stone, IAEA, INDC(NDS)-0833, 2021). A site's number counts its element's sites in the structure's order.", "Spin–orbit coupling is left out, which can move the gradients at and beside Sn. In our tests it moved some heavy elements' by next to nothing, and Bi's in Bi₂Se₃ by over half."], "caution": "Some of these results are doubtful; see the notes after them.", "values": {"sites": {"Ca1": {"Vzz_1e21_V_per_m2": 1.49, "asymmetry": 0.03, "Vzz_axis": "along a", "isotope": "43Ca", "quadrupole_coupling_size_MHz": 1.47, "highest_NQR_line_MHz": 0.314}, "Ca2": {"Vzz_1e21_V_per_m2": 1.41, "asymmetry": 0.65, "Vzz_axis": "at 86° to its shortest bond (to Pd)", "isotope": "43Ca", "quadrupole_coupling_size_MHz": 1.39, "highest_NQR_line_MHz": 0.284}, "Pd1": {"Vzz_1e21_V_per_m2": 6.29, "asymmetry": 0.11, "isotope": "105Pd", "quadrupole_coupling_size_MHz": 100, "highest_NQR_line_MHz": 30.0}, "Pd2": {"Vzz_1e21_V_per_m2": -3.21, "asymmetry": 0.62, "isotope": "105Pd", "quadrupole_coupling_size_MHz": 51.1, "highest_NQR_line_MHz": 14.4}, "Pd3": {"Vzz_1e21_V_per_m2": 8.8, "asymmetry": 0.76, "isotope": "105Pd", "quadrupole_coupling_size_MHz": 140, "highest_NQR_line_MHz": 38.6}, "Pd4": {"Vzz_1e21_V_per_m2": -3.42, "asymmetry": 0.27, "isotope": "105Pd", "quadrupole_coupling_size_MHz": 54.6, "highest_NQR_line_MHz": 16.2}, "Sn1": {"Vzz_1e21_V_per_m2": -2.07, "asymmetry": 0.15}, "Sn2": {"Vzz_1e21_V_per_m2": 11.7, "asymmetry": 0.4}, "Sn3": {"Vzz_1e21_V_per_m2": 14.7, "asymmetry": 0.43}}}, "structure": {"origin_choice": 2, "cell": {"a": 4.521, "b": 13.339, "c": 9.73}, "sites": [["Ca", "2a", 0.25, 0.25, 0.2317], ["Ca", "4e", 0.25, 0.5564, 0.2534], ["Pd", "2b", 0.25, 0.75, 0.0783], ["Pd", "2b", 0.25, 0.75, 0.4452], ["Pd", "4e", 0.25, 0.1242, 0.9678], ["Pd", "4e", 0.25, 0.5807, 0.6328], ["Sn", "2a", 0.25, 0.25, 0.7516], ["Sn", "4e", 0.25, 0.1122, 0.5106], ["Sn", "4e", 0.25, 0.5802, 0.9072]], "relaxed_in": "r²SCAN", "starting_structure": "a guess, made by putting other elements into another crystal's structure, and relaxing or resizing it with learned potentials"}, "ground_state": {"method": "r²SCAN", "program": "our DFT code", "energy_above_hull_meV_per_atom": 9, "magnetic_order": "none"}, "notes_on_the_results": {"notes": ["The gradient at Pd1, Pd2, Pd3 and Pd4 is what is left of large parts that cancel. In our repeats of gradients over 0.3 × 10²¹ V/m² that passed our other checks, our DFT code's and VASP's sizes differed by over a quarter at 3 of 36 sites of Pd and 12 of 55 of Pt.", "At Pd1, Pd2, Pd3, Pd4, Sn1, Sn2 and Sn3, a coarser mesh of k-points may change the gradient by up to a quarter, or by 0.04 × 10²¹ V/m² where it is small."]}, "run_times": {"this_property": ["Our DFT code, r²SCAN single point with electric field gradients, 2 runs (28 atoms): 45 s (135 k-points) and 69 s (168 k-points) on 16 vCPUs (Intel Xeon)."]}}